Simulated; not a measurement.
{"step": "MoO2I2* → MoO2I* + I*", "covered_by": "CH3*, 8 in the cell, or 7.1 a nm²", "face": "Mo(110)", "about": "Part of a network of reactions for the thermal atomic layer deposition of Mo on itself. The slab was cut from the crystal at rev-vdW-DF2's lattice (a = 3.149 Å), and is 6.7 Å thick, with its lowest 50% of atoms held. In rev-vdW-DF2's tests of this slab with Cl, CO and an adatom, a finer k-mesh than the energies' moved an energy of adsorption by up to 0.03 eV (1.5%), a wider cell (where the site was the same) by 0.02 eV (0.8%), and more held layers by 0.02 eV (0.9%), where the percentages are of those energies' mean size. ", "method": "Plane-wave PAW DFT in our DFT code. rev-vdW-DF2 made the structures and vibrations, from starts that learned potentials proposed, and r²SCAN+rVV10, optB88-vdW and RPBE are single points on those structures. optB88-vdW is close kin to rev-vdW-DF2, so their agreement shows little. RPBE has no dispersion, so it binds large fragments too weakly, to the slab and to each other. A star marks what is adsorbed. Energies are electronic, with no zero-point energy unless they say so. PET-MAD ran with D3 dispersion. The slab is Mo64, with its lowest 32 atoms held, in a cell of 1.12 nm² by 25 Å, with a dipole correction. Its k-mesh is 2×2 shifted for structures and 3×3 for energies, which are extrapolated from a Gaussian smearing of 0.2 eV. Each energy had a search for lower electronic states. rev-vdW-DF2's also tested for a magnet, and the other methods have spin only where it found one. In a bond or a structure the slab's atoms are marked (s) and the layer's (l), and z is from the slab's highest atom under the layer alone. Atoms count as bonded within 1.22 times the sum of their covalent radii plus 0.1 Å, and hollows of different stacking aren't told apart. Wavenumbers are with the slab held still, so by the reduced mass the stretch of a bond to one of its atoms is too low, by up to about half where that atom is much the lighter. The layer is held still too, so the stretch of a heavy atom's bond to one of its light atoms can be several times too low. The layer's copies are spectators, and whatever the equation names is added to them. Every structure has that same count, which stay whole on the slab but are arranged anew, and its energy is taken against the layer alone, as its own search arranged it, which needn't be the lowest way. What is added can squeeze the spectators into the rest of a small cell, which can cost more than on a wide face at this coverage. Only a metal atom that is added, bare or in a complex, may bond to spectators, and not if one of its ligands is their like. Any other bond to one counts as another species, and so as another step. Whether such a layer would form, or last at a process's temperature, isn't tested here. Each reactant and product is at its lowest found, in a cell of its own with the whole layer. But MoO2I2* was sought by landing the free molecule, so a lower form may lie behind a barrier. A path may pass through such a form, and the values still count from the given one.", "the_layer_alone_in_rev-vdW-DF2": {"copies_by_their_bonds": {"C to 2 Mo; H to 1 Mo": 3, "C to 3 Mo": 3, "C to 2 Mo": 2}}, "search": "The learned potential PET-MAD began 18 scans and 40 guesses with the bonds half made, tried tops in 96 further arrangements of the spectators, and refined the lowest. DFT tried 3 of its lowest paths, and a lower one may exist. Moves between sites, of the spectators too, are taken to be faster than the step.", "known_errors": ["Against 15 barriers of small molecules on Ru, Rh, Ir and NiAl, derived from measurements (three are those of functionals that match molecular beams, one of them RPBE), the mean absolute error was 0.41 eV (46% of the mean size) in rev-vdW-DF2, 0.50 (55%) in r²SCAN+rVV10, 0.35 (39%) in optB88-vdW and 0.16 (18%) in RPBE. On average rev-vdW-DF2 put the 7 from the gas 0.56 eV (77%) too low, the 5 splittings on the surface 0.29 eV (31%) too low and the 3 recombinations 0.28 eV (22%) too high. In rev-vdW-DF2, 29 differences between them of over 0.2 eV (0.87 on average) were 58% off, and 86% had the right sign. So rev-vdW-DF2 missed our pass mark (0.2 eV and 25%, with differences under 50% off and 85% right in sign). RPBE met it. Trends between faces are barely tested. No measured case had a halogen, a precursor or a large ligand, or was on Mo or a silicide.", "In all 26 whole reactions that were checked against tabulated enthalpies (of metal halides, carbonyls and RuO₄), all four methods put the way from the gaseous precursor to the film too far uphill, by a mean 1.6 to 1.9 eV a molecule (47% to 57% of the mean size). Their spread doesn't show this error, and how it's shared among the steps is unknown.", "That check is of clean faces. Among spectators only two values were checked, water's binding among O on Ru and CO's barrier to burning among O on Rh (with 0.44 of a layer, against the measured 0.5), and the mean absolute error was 0.18 eV (20% of the mean size) in rev-vdW-DF2, 0.33 (37%) in r²SCAN+rVV10, 0.18 (21%) in optB88-vdW and 0.27 (30%) in RPBE. These are too few for a pass.", "A lower arrangement may exist. A fragment that is no step's reactant has seldom had such a start.", "Of 161 random states and tops on covered faces, a search twice as long from another seed found one lower by over 0.1 eV for 29 (18%), by 1.12 eV at most, and only a higher one for 25. It found one for 1 of the 2 that had none.", "In 14 random cases with no spin in the narrower cells, VASP's r²SCAN+rVV10 gave the saddles' heights over their two ends within 0.008 eV of this program's on average (1.0% of their mean size), and 0.04 eV at worst."], "outcome": "The top is a saddle that was converged on DFT's forces, with a negative curvature along its mode. DFT relaxations from its two sides gave the structures before and after it. Those could stop at 0.05 eV/Å, so either may be a shelf and no true minimum. It's the highest point of a path of several stages, not all of which DFT followed. The reactants are still whole on both sides of this saddle, so it only changes how they're bound. This stage only stretches the bond past its limit, and the step then ends over a later saddle, 0.12 eV lower in rev-vdW-DF2.", "top_above_the_reactants_eV": {"covered": {"rev-vdW-DF2": 0.88, "r²SCAN+rVV10": 0.98, "optB88-vdW": 0.8, "RPBE": 0.87, "range": "0.18 eV, 20% of their mean size (0.18 eV without RPBE)"}, "clean": {"rev-vdW-DF2": 0.35, "r²SCAN+rVV10": 0.39, "optB88-vdW": 0.29, "RPBE": 0.33}}, "top_above_the_free_molecule_eV": {"covered": {"rev-vdW-DF2": -2.44, "r²SCAN+rVV10": -2.99, "optB88-vdW": -2.43, "RPBE": 0.35, "range": "3.34 eV, 163% of their mean size (0.56 eV without RPBE)", "signs": "differ, but only by RPBE's"}, "clean": {"rev-vdW-DF2": -5.93, "r²SCAN+rVV10": -6.62, "optB88-vdW": -5.85, "RPBE": -3.69}}, "rise_of_the_top_from_the_clean_face_eV": {"rev-vdW-DF2": 3.49, "r²SCAN+rVV10": 3.63, "optB88-vdW": 3.42, "RPBE": 4.04, "range": "0.62 eV, 17% of their mean size (0.21 eV without RPBE)", "signs": "agree"}, "entrance": "PET-MAD pressed the molecule through the layer onto the slab and lifted it off in several ways, and DFT relaxed only the highest point of the lowest one or two, with the height of its centre held and springs that keep its bonds from stretching far, which can raise it. A point whose layer then moved by over 0.8 Å is passed over, so the easiest way in may be lower. It lay 4.6 Å from the slab, and at -0.58 eV against the free molecule in rev-vdW-DF2. So no clear barrier over the gas was seen, but the potential may hide one further in.", "rates": {"about": "By transition-state theory, at kT/h over the highest in free energy of the top and the two sides, with no tunnelling, diffusion or count of equivalent paths. Where two fragments meet, a constant is per site, and is to be multiplied by both coverages. The adsorbate's atoms vibrate harmonically on a rigid slab, with imaginary modes and those under 50 cm⁻¹ raised to that, which understates the entropy of what is loosely bound. They leave out the layer's own vibrations and the entropy of its arrangements. The products apart have no energy here, so no rise to them is counted.", "°C": [200, 300, 400], "forward": {"rev-vdW-DF2_zero_point_change_to_the_top_eV": 0.0, "rev-vdW-DF2_prefactor_over_the_top_at_300_°C_per_s": "1.0e+12", "log10_rate_constant_per_s": {"rev-vdW-DF2": [2.6, 4.3, 5.4], "r²SCAN+rVV10": [1.6, 3.4, 4.7], "optB88-vdW": [3.5, 4.9, 6.0], "RPBE": [2.8, 4.4, 5.5], "range": [1.9, 1.5, 1.3], "range_without_RPBE": [1.9, 1.5, 1.3]}}, "from_the_gas": {"about": "Of an ideal gas that is trapped at every collision, and then either leaves or takes this step, on 15 sites a nm². It assumes a free way to where the path begins, which may be a ready hole in the layer, so the real chance may be orders of magnitude lower.", "collisions_per_site_and_s_at_10_Pa": [4100.0, 3800.0, 3500.0], "log10_chance_per_collision_if_the_way_in_is_free": {"rev-vdW-DF2": [0.0, 0.0, 0.0], "r²SCAN+rVV10": [0.0, 0.0, 0.0], "optB88-vdW": [0.0, 0.0, 0.0], "RPBE": [-11.7, -10.8, -10.2], "range": [11.7, 10.8, 10.2], "range_without_RPBE": [0.0, 0.0, 0.0]}}}, "in_rev-vdW-DF2": {"apart": {"MoO2I2*": "Mo to 4 Mo; I to 2 Mo; O to 3 Mo (×2); Mo to a spectator's C"}, "along_the_path": {"before": {"eV_against_the_top_on_the_structures_mesh": -0.04, "parting_Mo1–I3_Å": 2.88, "bonded": "Mo to 4 Mo; I to 2 Mo; O to 3 Mo (×2); Mo to a spectator's C; Mo to a spectator's H"}, "top": {"eV_against_the_top_on_the_structures_mesh": 0.0, "parting_Mo1–I3_Å": 3.05, "bonded": "Mo to 4 Mo; I to 3 Mo; O to 3 Mo (×2); Mo to a spectator's C; Mo to a spectator's H"}, "after": {"eV_against_the_top_on_the_structures_mesh": -0.12, "parting_Mo1–I3_Å": 3.47, "bonded": "Mo to 4 Mo; I to 3 Mo; O to 3 Mo (×2); Mo to a spectator's C; Mo to a spectator's H"}}, "at_the_top": {"bonds_to_the_slab_Å": {"Mo1–Mo(s)": [2.59, 2.6, 2.71, 3.11], "I3–Mo(s)": [2.81, 2.81, 3.11], "O4–Mo(s)": [2.03, 2.13, 2.21], "O5–Mo(s)": [2.06, 2.09, 2.25]}, "own_bonds_Å": {"Mo1–I2": 2.76, "Mo1–I3": 3.05, "Mo1–O4": 2.04, "Mo1–O5": 2.1}, "bader_charge_e": -1.9, "bader_charges_e": {"Mo1": 1.03, "I2": -0.46, "I3": -0.29, "O4": -1.07, "O5": -1.1}, "work_function_eV": {"the_layer_alone": 3.7, "with_it": 4.68}, "wavenumbers_cm-1": "32 49 91 96 108 124 156 189 237 302 380 442 486 514 537", "to_the_nearest_spectators_Å": ["Mo1–C(l) 2.40", "Mo1–H(l) 2.00", "O5–H(l) 2.07", "O4–C(l) 2.75"], "structure_Å": "Mo1 0.00 0.00 1.84; I2 0.96 -0.54 4.37; I3 1.24 2.76 2.23; O4 -1.83 -0.61 1.19; O5 0.56 -1.94 1.23; Mo(s) 1.19 1.20 -0.12; Mo(s) 2.12 -1.33 -0.02; Mo(s) -1.62 1.31 0.11; Mo(s) -0.65 -1.29 -0.32; Mo(s) 0.20 3.79 -0.18; Mo(s) 2.99 3.87 -0.09; Mo(s) -3.43 -1.27 -0.06; Mo(s) 0.17 -3.85 0.12; C(l) -1.68 1.61 2.41; H(l) -1.04 1.06 3.18; H(l) 2.41 -1.90 2.14; C(l) -4.40 -1.21 1.96"}}, "doubts": ["Some of these results are doubtful; see the notes after them."], "notes_on_the_results": {"doubts": ["On PET-MAD 109 of 112 starts of MoO2I2* on the clean face broke up, so it may split as it lands. Its state is only the lowest that stayed whole.", "On a rigid slab the saddle has no imaginary mode, so its lowest one is left out of the rates."]}, "run_times": ["a search for a fragment's layers with the learned potential PET-MAD (128 atoms): 2,259 s on 16 vCPUs (AMD EPYC).", "anneals by molecular dynamics, and relaxations with a learned potential, and not DFT (96 atoms): 105 s on one shared H100.", "relaxations with a learned potential, and not DFT (96 atoms): 1 s on one shared H100.", "rev-vdW-DF2 relaxation of a slab in our DFT code, 5 runs (96 atoms): 73 to 211 s each on 16 vCPUs (AMD EPYC, Intel Xeon).", "rev-vdW-DF2 single point on a slab in our DFT code, with a search for lower electronic states, 3 runs (96 to 101 atoms): 22 to 518 s each on 16 vCPUs (AMD EPYC, Intel Xeon).", "a search for a fragment's poses with the learned potential PET-MAD (69 atoms): 658 s on 16 vCPUs (AMD EPYC).", "a search for a step's saddles with the learned potential PET-MAD, 2 runs (69 to 101 atoms): 594 to 4,310 s each on 16 vCPUs (AMD EPYC, Intel Xeon).", "a search for a fragment's poses among spectators with the learned potential PET-MAD (101 atoms): 848 s on 16 vCPUs (Intel Xeon).", "rev-vdW-DF2 search for a saddle and its ends in our DFT code, with the learned potential PET-MAD choosing the steps, 3 runs (101 atoms): 2,057 to 5,511 s each on 16 vCPUs (AMD EPYC, Intel Xeon).", "r²SCAN+rVV10 single point on a slab in our DFT code, with a search for lower electronic states, 2 runs (96 to 101 atoms): 133 to 276 s each on 16 vCPUs (AMD EPYC, Intel Xeon).", "optB88-vdW single point on a slab in our DFT code, with a search for lower electronic states, 2 runs (96 to 101 atoms): 44 to 100 s each on 16 vCPUs (AMD EPYC, Intel Xeon).", "RPBE single point on a slab in our DFT code, with a search for lower electronic states, 2 runs (96 to 101 atoms): 36 to 54 s each on 16 vCPUs (AMD EPYC).", "rev-vdW-DF2 force constants of an adsorbate by finite differences in our DFT code (101 atoms): 671 s on 16 vCPUs (Intel Xeon)."]}